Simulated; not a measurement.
{"formula": "Th2CuSi3", "space_group": "P-6m2", "property": "orbital make-up of the electronic states", "method": {"name": "r²SCAN, with Löwdin's projections of the states", "program": "our DFT code", "known_error": "In our tests on 61 crystals, our DFT code and VASP agreed within 0.05 eV on a centre and 1 point on a share nine times in ten, but another choice of orbitals often changes a share by 10 to 60% of itself, and typically moves a centre by 0.1 eV, or by 0.3 for an early metal's d and 0.7 for a metal's p."}, "notes": ["Our DFT code projects the states on free atoms' orbitals, made orthogonal by Löwdin's method, and our own script averages over energy, so counts and shares are approximate.", "A shell's centre is the mean energy of the middle 80% of its filled states, over all its element's atoms, and its marks are the means around their 10% and 90% points. Its count includes its share of the bonds, so a formally empty shell has one too.", "Energies are from the Fermi level, and states are counted down to −12 eV, or −17 for Th 6d and Si 3p. A shell may have gaps between its marks, so its centre is a mean and needn't be a level. Weight in a distant band can pull a mark far out, and the centre too.", "Densities of states are of both spins, and are converged to about 5%, except beside narrow peaks and in dips. Those at the Fermi level are averaged over about 0.1 eV, so beside a steep edge they take in its tail.", "The rest of the states lies in shells that aren't named, such as most elements' outer s, or in no orbital, as between the atoms. Most metals' empty p shells aren't projected on, so their neighbours' counts and shares take in part of that weight.", "The d shell of Th is wide enough to take in part of the neighbours' states, so its weight in the filled states and at the Fermi level can be too high.", "The f shell of Th is empty in the free atom, so its count is mixed in from other states, and its weight in the filled states and at the Fermi level depends much on the projection.", "These states are calculated without spin–orbit coupling, which would split Th 5f and Th 6d."], "structure": {"cell": {"a": 4.132, "c": 8.19}, "sites": [["Th", "2g", 0, 0, 0.2546], ["Cu", "1c", "1/3", "2/3", 0], ["Si", "1d", "1/3", "2/3", 0.5], ["Si", "1e", "2/3", "1/3", 0], ["Si", "1f", "2/3", "1/3", 0.5]], "relaxed_in": "r²SCAN", "starting_structure": "a calculated one from the Materials Project"}, "values": {"filled_shells": {"Th 6d": {"electrons_per_atom": 3.0, "centre_eV": -2.88, "lower_mark_eV": -7.9, "upper_mark_eV": -0.8}, "Th 5f": {"electrons_per_atom": 0.5, "centre_eV": -1.89, "lower_mark_eV": -5.6, "upper_mark_eV": -0.2}, "Cu 3d": {"electrons_per_atom": 9.6, "centre_eV": -3.9, "lower_mark_eV": -4.6, "upper_mark_eV": -2.9}, "Si 3p": {"electrons_per_atom": 2.8, "centre_eV": -3.48, "lower_mark_eV": -7.1, "upper_mark_eV": -1.2}}, "states_at_the_fermi_level_per_eV_per_atom": 0.37, "mean_states_per_eV_per_atom_in_ranges_from_the_fermi_level": {"−1.5 to 0 eV": 0.47, "−0.3 to 0 eV": 0.29, "0 to 0.3 eV": 0.53, "0 to 1.5 eV": 0.74}, "shares_at_the_fermi_level_percent": {"Th 6d": 37, "Th 5f": 26, "Si 3p": 19, "Cu 3d": 2, "the rest": 16}, "states_at_the_fermi_level_per_eV_per_atom_of_its_element": {"Th 6d": 0.41, "Th 5f": 0.29, "Cu 3d": 0.047, "Si 3p": 0.14}}, "ground_state": {"method": "r²SCAN", "program": "our DFT code", "energy_above_hull_meV_per_atom": 12, "magnetic_order": "none"}, "notes_on_the_results": {"notes": ["Within 1.5 eV of the Fermi level the density of states, per eV and atom and averaged over about 0.1 eV, is highest (1.26) at the upper end of that range. Within 1.5 eV of the Fermi level it is lowest (0.20) at −0.65 eV."]}, "run_times": {"this_property": ["Our DFT code, r²SCAN single point with density of states (6 atoms, 500 k-points, 2,592-point k-mesh for the density of states): 26 s on 4 vCPUs (AMD EPYC)."]}}